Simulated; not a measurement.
{"formula": "C10H10N2NiS8", "space_group": "P2_1/c", "property": "effective masses", "method": {"name": "r²SCAN+rVV10 without spin–orbit coupling or phonons, as the bare bands' conductivity masses, averaged over each edge's carriers at 300 K", "program": "The DFT code and BoltzTraP2 26.3.1", "known_error": "We have no test on crystals of molecules or on bands as narrow as its electrons', whose masses depend strongly on the functional, and whose real carriers often hop as small polarons."}, "notes": ["A carrier's mass is the harmonic mean over directions.", "The distance to the next band is the least at one k-point, among the states within 0.1 eV of the edge.", "Values are capped at 50 mₑ. A heavier mass is only rough, and the interpolation's noise can make it far too light.", "Coordinates of k are in the reciprocal axes of the conventional cell."], "caution": "The crystal's structure or ground state is in some doubt; see the notes after the results.", "values": {"electron_mass_mₑ": 3.7, "electron_masses_by_direction_mₑ": {"at 8° from c": 1.5, "at 8° from the normal to the bc plane": 11, "along b": 19}, "electron_density_of_states_mass_mₑ": 5.5, "effective_density_of_conduction_states_at_300_K_per_cm3": 3.2e+20, "conduction_bottom_at": "zone-boundary point k = (0.5, 0, −0.5)", "distance_to_the_next_conduction_band_eV": 0.0, "hole_mass_mₑ": 0.77, "hole_masses_by_direction_mₑ": {"along b": 0.31, "along c": 1.5, "normal to the bc plane": "over 50"}, "hole_density_of_states_mass_mₑ": 1.9, "effective_density_of_valence_states_at_300_K_per_cm3": 6.6e+19, "valence_top_at": "Γ", "distance_to_the_next_valence_band_eV": 0.24}, "structure": {"cell": {"a": 7.271, "b": 21.245, "c": 5.621, "beta": 110.44}, "sites": [["N", "4e", 0.0618, 0.1268, 0.4237], ["H", "4e", 0.2572, 0.1529, 0.2518], ["H", "4e", 0.2647, 0.2359, 0.5728], ["H", "4e", 0.346, 0.0966, 0.4987], ["H", "4e", 0.3544, 0.1802, 0.8203], ["H", "4e", 0.5022, 0.2023, 0.6428], ["Ni", "2a", 0, 0, 0], ["C", "4e", 0.0185, 0.088, 0.5921], ["C", "4e", 0.0974, 0.654, 0.2564], ["C", "4e", 0.1819, 0.5832, 0.9519], ["C", "4e", 0.2639, 0.1405, 0.4428], ["C", "4e", 0.3516, 0.1931, 0.631], ["S", "4e", 0.0971, 0.7019, 0.486], ["S", "4e", 0.1846, 0.0482, 0.8343], ["S", "4e", 0.2654, 0.5376, 0.7656], ["S", "4e", 0.3121, 0.6291, 0.2091]], "relaxed_in": "r²SCAN+rVV10", "starting_structure": "a measured one from the Crystallography Open Database"}, "ground_state": {"method": "r²SCAN+rVV10", "program": "dft", "energy_above_hull_meV_per_atom": 190, "magnetic_order": "none"}, "notes_on_the_results": {"notes": ["Two bands meet at the conduction bottom, to within 5 meV.", "Holes, whose edge lies at Γ: 0.31 mₑ along b, 1.46 along c and 52 normal to the bc plane, with a harmonic mean of 0.77. Their density-of-states mass, with all bands and valleys, is 1.90 mₑ. At the edge's own wavevector, the next band lies 0.43 eV lower. Among the states within 0.1 eV of the edge, that vertical distance falls to about 0.24 eV.", "The remaining notes are on the crystal's structure and ground state.", "In r²SCAN+rVV10, a gap as narrow as this crystal's is often half the real one, or less."]}, "run_times": {"this_property": ["r²SCAN+rVV10 single point with band energies, 7 runs (62 atoms, 30 k-points): from 18 s (bands at 1 k-point) to 2.3 min (bands at 320 k-points) on 16 vCPUs (AMD EPYC), summing to 10 min.", "BoltzTraP2, band interpolation and Boltzmann transport (62 atoms, 4 bands, 713 irreducible k-points): 15 s on 4 vCPUs (Intel Xeon).", "Together these used 2.7 vCPU-hours."]}}